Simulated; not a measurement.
{"formula": "ScRh8", "space_group": "I4/mmm", "property": "orbital make-up of the electronic states", "method": {"name": "r²SCAN, with Löwdin's projections of the states", "program": "our DFT code", "known_error": "In our tests on 61 crystals, our DFT code and VASP agreed within 0.05 eV on a centre and 1 point on a share nine times in ten, but another choice of orbitals often changes a share by 10 to 60% of itself, and typically moves a centre by 0.1 eV, or by 0.3 for an early metal's d and 0.7 for a metal's p."}, "notes": ["Our DFT code projects the states on free atoms' orbitals, made orthogonal by Löwdin's method, and our own script averages over energy, so counts and shares are approximate.", "A shell's centre is the mean energy of the middle 80% of its filled states, over all its element's atoms, and its marks are the means around their 10% and 90% points. Its count includes its share of the bonds, so a formally empty shell has one too.", "Energies are from the Fermi level, and states are counted down to −12 eV, or −17 for Sc 3d. A shell may have gaps between its marks, so its centre is a mean and needn't be a level. Weight in a distant band can pull a mark far out, and the centre too.", "Densities of states are of both spins, and are converged to about 5%, except beside narrow peaks and in dips. Those at the Fermi level are averaged over about 0.1 eV, so beside a steep edge they take in its tail.", "The rest of the states lies in shells that aren't named, such as most elements' outer s, or in no orbital, as between the atoms. Most metals' empty p shells aren't projected on, so their neighbours' counts and shares take in part of that weight.", "The d shell of Sc is wide enough to take in part of the neighbours' states, so its weight in the filled states and at the Fermi level can be too high."], "caution": "The crystal's structure or ground state is in some doubt; see the notes after the results.", "structure": {"cell": {"a": 8.17, "c": 3.845}, "sites": [["Sc", "2a", 0, 0, 0], ["Rh", "8h", 0.3293, 0.3293, 0], ["Rh", "8i", 0.3341, 0, 0]], "relaxed_in": "r²SCAN", "starting_structure": "a calculated one from the Open Quantum Materials Database"}, "values": {"filled_shells": {"Sc 3d": {"electrons_per_atom": 1.8, "centre_eV": -2.46, "lower_mark_eV": -4.9, "upper_mark_eV": -0.4}, "Rh 4d": {"electrons_per_atom": 8.2, "centre_eV": -2.82, "lower_mark_eV": -5.0, "upper_mark_eV": -0.6}}, "states_at_the_fermi_level_per_eV_per_atom": 1.26, "mean_states_per_eV_per_atom_in_ranges_from_the_fermi_level": {"−1.5 to 0 eV": 1.35, "−0.3 to 0 eV": 1.37, "0 to 0.3 eV": 1.33, "0 to 1.5 eV": 0.84}, "shares_at_the_fermi_level_percent": {"Rh 4d": 92, "Sc 3d": 3, "the rest": 5}, "states_at_the_fermi_level_per_eV_per_atom_of_its_element": {"Sc 3d": 0.3, "Rh 4d": 1.3}}, "ground_state": {"method": "r²SCAN", "program": "our DFT code", "energy_above_hull_meV_per_atom": 99, "magnetic_order": "ferromagnetic", "kind_of_order_is_decided_in_this_method": false}, "notes_on_the_results": {"notes": ["Within 1.5 eV of the Fermi level the density of states, per eV and atom and averaged over about 0.1 eV, is highest (1.44) at −0.20 eV. Within 1.5 eV of the Fermi level it is lowest (0.30) at +1.35 eV.", "The remaining notes are on the crystal's structure and ground state.", "The magnetic order is undecided, since the lowest states are too close to rank with confidence. DFT often gives a metal weak moments that the real one lacks, so this one's may not be real."]}, "run_times": {"this_property": ["Our DFT code, r²SCAN single point with density of states (9 atoms, 10×10×10 k-mesh, 19×19×19 k-mesh for the density of states, spin-polarised): 86 s on 16 vCPUs (AMD EPYC)."]}}